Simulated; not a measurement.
{"formula": "CaGeSiO5", "space_group": "C2/c", "property": "surface energy and band edges", "of": {"face": "(1 0 0)", "termination": "O, with O at 0.52 Å and CaGeSiO at 1.12 Å beneath it as cut"}, "method": {"name": "r²SCAN on a slab, with HSE06 for the band edges that are marked so", "program": "dft", "known_error": "In our tests on ten faces, ionisation energies were on average 0.4 eV off in HSE06 and 0.8 in r²SCAN, and up to 1.1 and 1.7 too low (MgO), and seven faces' affinities 0.3 and 0.4 eV off on average, and up to 0.9 and 1.2; the surface energy is untested."}, "notes": ["The band edges are the crystal's own, and leave out the face's states in the gap.", "The cut breaks 6.9 Ca–O (2.39 Å) and 6.9 Ge–O (1.95 Å) bonds per nm², for the two new faces together.", "The slab is bare and stoichiometric. A learned potential (PET-OMat) chose its cut and starting positions, from which r²SCAN relaxed it, with its middle held. A reconstruction may have been missed.", "The remaining notes are on the crystal's structure and ground state.", "The gap in r²SCAN is typically 20 to 30% too narrow, by our tests."], "structure": {"cell": {"a": 6.483, "b": 8.606, "c": 6.767, "beta": 113.52}, "sites": [["Ca", "4e", 0, 0.3326, 0.25], ["Ge", "4a", 0, 0, 0], ["Si", "4e", 0, 0.6843, 0.25], ["O", "4e", 0, 0.0714, 0.25], ["O", "8f", 0.1014, 0.2063, 0.6121], ["O", "8f", 0.1887, 0.433, 0.9148]], "relaxed_in": "r²SCAN", "starting_structure": "a calculated one from the Open Quantum Materials Database", "slab": {"atoms": 96, "thickness_A": 17.8, "surface_cell": {"a": 6.77, "b": 8.61, "gamma": 90.0}}}, "values": {"surface_energy_J_per_m2": 0.67, "ionisation_energy_eV": 7.29, "electron_affinity_eV": 2.73, "ionisation_energy_hse06_eV": 8.12, "electron_affinity_hse06_eV": 2.39, "gap_at_face_eV": 3.52, "filled_surface_states_above_valence_top_eV": 0.37, "empty_surface_states_below_conduction_bottom_eV": 0.67, "tensile_surface_stress_averaged_over_directions_N_per_m": 2.7, "outer_atoms_move_out_from_slab_middle_A": {"O": -0.14}}, "ground_state": {"method": "r²SCAN", "program": "dft", "energy_above_hull_meV_per_atom": 0, "magnetic_order": "none"}, "run_times": {"this_property": ["The learned potential PET-OMat, first guess at the structure, which DFT may not use (16 atoms): 11 s on 4 vCPUs (AMD EPYC).", "The learned potential PET-OMat, screening and relaxations of candidate slabs, 3 runs (at most 128 atoms): from 2.0 min (1 face) to 18 min (15 faces) on 16 vCPUs, summing to 24 min.", "r²SCAN relaxation in a fixed cell, 7 runs (cell with vacuum): from 16 s (48 atoms, 9 k-points, 6 steps) to 53 s (112 atoms, 6 k-points, 9 steps) on 16 vCPUs (AMD EPYC), summing to 4.1 min.", "r²SCAN single point, 9 runs (cell with vacuum): from 10 s (48 atoms, 6 k-points) to 44 s (112 atoms, 8 k-points) on 16 vCPUs, summing to 3.4 min.", "r²SCAN single point, 4 runs: from 10 s (16 atoms, 81 k-points) to 26 s (64 atoms, 4 k-points, cell with vacuum) on 4 vCPUs (AMD EPYC), summing to 62 s.", "r²SCAN single point with band energies, 3 runs (cell with vacuum): from 68 s (96 atoms, 9 k-points, bands at 16 k-points) to 87 s (112 atoms, 8 k-points, bands at 17 k-points) on 16 vCPUs, summing to 4.0 min.", "r²SCAN single point with band energies, 2 runs (16 atoms, bands at 1 k-point): 7 s (30 k-points) and 11 s (45 k-points) on 4 vCPUs (AMD EPYC).", "HSE06 single point with band energies (16 atoms, 30 k-points, bands at 1 k-point): 8 s on 16 vCPUs (AMD EPYC).", "HSE06 single point, 3 runs (cell with vacuum): from 38 s (48 atoms, 6 k-points) to 60 s (80 atoms, 4 k-points) on 16 vCPUs (AMD EPYC), summing to 2.4 min.", "Together these used 10 vCPU-hours.", "These runs were for 4 cuts of its faces together."]}}